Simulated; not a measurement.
{"formula": "In2SbP", "space_group": "Cm", "property": "effective masses", "method": {"name": "r²SCAN+rVV10 without spin–orbit coupling or phonons, as the bare bands' conductivity masses, averaged over each edge's carriers at 300 K", "program": "The DFT code and BoltzTraP2 26.3.1"}, "notes": ["A carrier's mass is the harmonic mean over directions.", "The distance to the next band is the least at one k-point, among the states within 0.1 eV of the edge.", "A density-of-states mass gives the effective density of states at 300 K, and can lie under the conductivity mass where a band isn't parabolic.", "Spin–orbit coupling on its heavy atoms can change the masses markedly.", "The remaining notes are on the crystal's structure and ground state.", "The ground state's two gaps alone don't show whether spin–orbit coupling has inverted the bands."], "caution": "Some of these results are doubtful; see the notes after them.", "values": {"electron_mass_mₑ": 0.041, "electron_masses_by_direction_mₑ": {"along b": 0.031, "at 25° from [101]": 0.047, "at 10° from [10−1]": 0.048}, "electron_density_of_states_mass_mₑ": 0.036, "effective_density_of_conduction_states_at_300_K_per_cm3": 1.7e+17, "conduction_bottom_at": "Γ", "distance_to_the_next_conduction_band_eV": 0.54, "hole_mass_mₑ": 0.2, "hole_masses_by_direction_mₑ": {"along b": 0.079, "at 24° from the normal to the ab plane": 0.49, "along [10−1]": 3.2}, "hole_density_of_states_mass_mₑ": 0.5, "effective_density_of_valence_states_at_300_K_per_cm3": 8.9e+18, "valence_top_at": "Γ", "distance_to_the_next_valence_band_eV": 0.2}, "structure": {"cell": {"a": 14.506, "b": 4.379, "c": 7.604, "beta": 100.09}, "sites": [["In", "2a", 0, 0, 0], ["In", "2a", 0.231, 0, 0.7496], ["In", "2a", 0.4771, 0, 0.4551], ["In", "2a", 0.7456, 0, 0.2123], ["Sb", "2a", 0.4272, 0, 0.7959], ["Sb", "2a", 0.6729, 0, 0.5327], ["P", "2a", 0.1799, 0, 0.0533], ["P", "2a", 0.9248, 0, 0.2823]], "relaxed_in": "r²SCAN+rVV10", "starting_structure": "a calculated one from the Alexandria database"}, "ground_state": {"method": "r²SCAN+rVV10", "program": "dft", "energy_above_hull_meV_per_atom": 33, "magnetic_order": "none"}, "notes_on_the_results": {"notes": ["The gap of these bands, 0.22 eV, is well under HSE06's with spin–orbit coupling, 0.40, so a light band's mass is probably too light.", "The remaining notes are on the crystal's structure and ground state.", "In r²SCAN+rVV10, a gap as narrow as this crystal's is often half the real one, or less."], "on_the_method": {"known_error": "These bands' gap is far from HSE06's, which our tests don't cover, and a light band's mass can then be off by a factor of two or more."}}, "run_times": {"this_property": ["r²SCAN+rVV10 single point with band energies, 6 runs (8 atoms, 96 k-points): from 7 s (bands at 52 k-points) to 19 s (bands at 256 k-points) on 16 vCPUs (AMD EPYC), summing to 87 s.", "BoltzTraP2, band interpolation and Boltzmann transport (8 atoms, 4 bands, 529 irreducible k-points): 25 s on 4 vCPUs (Intel Xeon).", "Together these used 25 vCPU-minutes."]}}